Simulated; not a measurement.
{"formula": "Ca3SeS2", "space_group": "P-3m1", "property": "point defect", "of": {"defect": "interstitial S"}, "method": {"name": "HSE06 supercell at one k-point, with the atoms held where r²SCAN left them after a search in PBEsol, and corrected for its size", "program": "VASP 6.6.1, with our DFT code for the band gap and the permittivities, and pydefect 0.10.1 for the correction"}, "notes": ["Charges from +2 to −2 were calculated, in a supercell of 54 atoms whose images lie 12.2 Å apart. There, at one mean-value k-point, away from Γ, VASP relaxed 16 defect structures with PBEsol, and then, with r²SCAN, the best at each charge that the defect held. A relaxation stops, often at its first step in the second functional, once it is predicted to gain under 4 meV more in the first or 8 meV in the second, and that gain is counted. One that runs out of steps may have up to 50 meV left. The size correction (after Kumagai and Oba) uses a static permittivity of 10.9 to 11.0 by axis.", "VASP then ran HSE06 on six of the defect's structures and on the perfect cell, with the atoms held. Those are the states that were stable in r²SCAN or might become so, and the hybrid hasn't tested any other charge. The valence-band top is the perfect cell's highest level, moved by r²SCAN's step from its k-point to the true top, and the gap of 3.1 eV is HSE06's by our DFT code.", "Only its likeliest places were calculated, so a lower one may have been missed. Only the nearest neighbours are listed, so longer bonds may be left out.", "The remaining notes are on the crystal's structure and ground state.", "The gap in r²SCAN is typically 20 to 30% too narrow, by our tests."], "caution": "Some of these results are doubtful; see the notes after them.", "values": {"host_band_gap_eV": 3.11, "stable_charges": [2, 0], "further_charges_may_be_stable": true, "transition_levels": [{"charges": "+2/0", "above_valence_band_eV": 0.13, "below_conduction_band_eV": 2.97}]}, "structure": {"cell": {"a": 4.083, "c": 10.008}, "sites": [["Ca", "1a", 0, 0, 0], ["Ca", "2d", "1/3", "2/3", 0.3255], ["Se", "1b", 0, 0, 0.5], ["S", "2d", "1/3", "2/3", 0.8372]], "relaxed_in": "r²SCAN", "starting_structure": "a calculated one from the Open Quantum Materials Database"}, "ground_state": {"method": "r²SCAN", "program": "our DFT code", "energy_above_hull_meV_per_atom": 7, "magnetic_order": "none"}, "notes_on_the_results": {"notes": ["As the Fermi level rises through the gap, the defect's charge goes from +2 to 0. (+2/0) lies 0.13 eV above the valence-band top and 2.97 eV below the conduction-band bottom. It takes more than one electron at once, but there the charge +1 lies 0.04 eV higher, so near that a negative U isn't shown. No negative state was found to be stable in the gap (though −2 misses by only 0.01 eV).", "Counting from the valence-band top, the study from r²SCAN's energies, in the same gap, has (+2/0) at 0.17 eV; (0/−2) at 3.04 eV.", "At a charge of 0, it has 1 S at 2.08 Å, and one S atom has moved 1.0 Å away from it. At a charge of +2, it has 3 Se at 2.37 to 2.58 Å and 1 Ca at 2.56 Å.", "That near the valence-band top, and at so high a charge, (+2/0) may not lie in the gap at all, given the error of the correction for the cell's size.", "HSE06 often makes so wide a gap too narrow, by a few tenths of an eV or, in the widest, by over 2 eV, so levels may lie further from one edge or both than is given, and one just inside the true gap may be missed."], "on_the_method": {"known_error": "This sort of defect wasn't checked systematically, but donors' levels deeper than 0.1 eV were 0.3 eV from measured ones on average, and anion vacancies' 0.5 eV."}}, "run_times": {"this_property": ["Our DFT code, r²SCAN single point (6 atoms, 72 k-points): 5 s on 4 vCPUs (Intel Xeon).", "Our DFT code, HSE06 single point (6 atoms, 72 k-points): 17 s on 16 vCPUs (AMD EPYC).", "Our DFT code, r²SCAN single point with band energies (6 atoms, 144 k-points, bands at 4 k-points): 5 s on 4 vCPUs (Intel Xeon).", "Our DFT code, r²SCAN DFPT Γ-point phonons, permittivity and Born charges with their ground state (6 atoms, 72 k-points, further k-points of its own for the field's response): 41 s on 4 vCPUs (Intel Xeon).", "pydefect, finite-size charge corrections, 29 runs: 2 to 3 s each on 4 vCPUs, summing to 64 s.", "Its runs, timed or not, include those on the perfect crystal, and the semilocal search for the defect's structures."]}}